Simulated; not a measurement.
{"material": "amorphous SiO₂/largely crystalline HfO₂ with an oxide layer of 50% B and 50% La", "family": "dipole layers between amorphous silica and largely crystalline hafnia", "design": {"dopant": "B", "codopant": "La", "share": 50}, "added_cations_1e14_per_cm2": {"B": 3.63, "La": 3.63}, "method": "Learned potentials made this structure. NEP89 quenched the two films, and PET-MAD relaxed them, and then, with every mass set to 25 u, melted the middle of the stack at 5000 K, held it at 3200 K for 4.5 ps, cooled it to 1400 K in 9 ps and then to 100 K, and relaxed it. r²SCAN at 500 eV (PAW, Γ point, dipole correction) then relaxed it for up to 12 steps, towards 0.12 eV/Å. Atoms tagged 0 stayed where the potentials put them, and those tagged 2 moved as one body. The undoped stacks' and crystalline oxides' values were calculated beforehand in the DFT code, with the same PAW files. A threshold shift is the vacuum step of a blank, which is the same stack with a layer of HfO₂, less this stack's.", "check_against_measurements": "This method missed its check: for six elements, differences between mean shifts were 0.32 V off, where 0.25 was allowed and predicting no change gives 0.44. That supports a large change's direction, and not its size. The other quantities are unchecked.", "limits": "There is no silicon channel, gate metal or fixed charge, and the layer was put at the interface by hand. The potentials have no explicit long-range electrostatics. PET-MAD's energies favour large dipoles more than r²SCAN's do, so it probably exaggerates differences between layers. The slab's free faces can set its gap. The melt's height is fixed by an assumed volume for each oxide, which the added thickness mostly repeats.", "note": "This is one small glass. Its step scatters from glass to glass by 0.6 to 1.2 V, depending on the layer, so only the mean of many is a prediction. A state's shares are as the DFT code divides it among the atoms, and another division would give other shares.", "zero_of_the_shifts": "The blank only adds HfO₂ to HfO₂, which should shift nothing, yet its vacuum step lies 0.26 ± 0.05 V from that of the stack with no layer, for an unknown cause. So the zero of these shifts is unsure by about that much, and those from the blank were mostly more negative than the measured ones.", "threshold_shift_of_all_cells_V": {"mean": -0.439, "standard_error": 0.071, "cells": 127, "mean_from_the_stack_with_no_layer": -0.179}, "r2SCAN": {"vacuum_step_hafnia_less_silica_eV": -1.219, "slab_gap_eV": 3.926, "highest_filled_state_shares": {"Si": 0.0, "O": 0.93, "Hf": 0.01, "B": 0.03, "La": 0.04}, "lowest_empty_state_shares": {"Si": 0.0, "O": 0.39, "Hf": 0.61, "B": 0.0, "La": 0.0}, "threshold_shift_V": -0.321, "largest_force_left_eV_per_angstrom": 0.109, "dopants": {"B": {"effective_coordination_number": 3.15, "oxygen_bond_angstrom": 1.397, "share_of_its_oxygens_on_Si": 0.09, "share_of_its_oxygens_on_Hf": 0.64}, "La": {"effective_coordination_number": 3.94, "oxygen_bond_angstrom": 2.334, "share_of_its_oxygens_on_Si": 0.46, "share_of_its_oxygens_on_Hf": 0.31}}, "Si_O_Si_bridges": 44, "oxygens_on_one_Si": 8, "O_O_bonds": 0}, "structure_from_the_learned_potentials": {"cell_angstrom": [10.5, 10.5, 30.0], "elements": "Si O Si O O O O Si Si Si O Si Si O O O O O Si O O O Si Si O O Si O O Si Si O Si O O O O O Si O O Si O O O O O Si Si O O O O Si Si O O O O O O Si Si O O O O Si O Si O O O Hf Hf O Hf Hf O Hf Hf O O O O O O O O O Hf Hf Hf O O O O O O O Hf Hf Hf Hf O O O O Hf O O O Hf O O Hf O O O O O Hf O O O O O Hf O O O O Hf O Hf Hf Hf Hf O O O O O Hf O B O La B B O O B O La O O La La O O O O O", "tags": "11111001000011011001110101010110000100111000010100101100000111001011101122211121121121111122211112121112121211111212221211212212111211111211122111111111111111111111", "positions_angstrom": [[6.204, 6.09, 9.942], [0.103, 9.995, 12.781], [1.5, 4.342, 10.938], [3.944, 10.347, 11.744], [7.299, 0.404, 10.247], [4.228, 0.771, 6.37], [3.615, 0.023, 8.724], [0.684, 6.905, 10.286], [8.544, 1.323, 6.485], [1.654, 8.799, 6.99], [7.317, 7.693, 6.467], [6.32, 3.353, 6.522], [1.108, 4.883, 15.265], [6.986, 2.776, 10.752], [10.498, 6.438, 8.911], [6.992, 6.56, 11.28], [8.617, 1.518, 12.496], [3.289, 8.769, 6.821], [4.272, 9.977, 7.339], [7.525, 7.174, 13.763], [0.767, 9.394, 15.582], [1.758, 6.363, 15.595], [1.027, 1.058, 6.201], [5.826, 2.983, 9.626], [3.034, 5.487, 8.387], [4.521, 2.158, 10.207], [7.544, 6.204, 7.109], [0.05, 8.117, 11.038], [8.376, 9.32, 8.35], [5.208, 10.094, 12.783], [7.342, 1.402, 11.57], [3.107, 3.1, 7.496], [0.102, 6.146, 7.331], [7.594, 2.522, 5.937], [7.888, 10.376, 6.07], [3.229, 2.096, 12.596], [9.104, 5.886, 6.802], [1.35, 9.315, 8.531], [3.501, 1.324, 11.163], [9.804, 10.465, 10.246], [2.255, 7.266, 10.108], [2.081, 4.222, 8.031], [1.308, 1.248, 7.806], [0.946, 4.78, 7.024], [2.177, 1.953, 5.423], [1.11, 3.298, 12.085], [8.712, 1.345, 8.13], [7.189, 7.815, 12.32], [7.343, 9.203, 7.07], [6.665, 4.953, 6.529], [6.145, 0.872, 12.547], [1.139, 9.95, 5.943], [5.801, 8.647, 12.41], [3.365, 6.126, 9.848], [8.544, 0.18, 9.254], [5.803, 9.532, 7.462], [6.145, 2.661, 8.0], [0.892, 7.412, 6.681], [7.179, 6.339, 8.688], [1.026, 4.109, 16.745], [1.355, 3.744, 9.425], [1.948, 2.801, 13.379], [2.012, 0.276, 8.918], [4.918, 3.121, 5.685], [3.04, 4.95, 10.966], [10.025, 1.533, 5.841], [2.079, 0.973, 10.393], [9.798, 9.434, 11.524], [5.631, 4.58, 9.769], [3.613, 2.255, 6.196], [4.785, 6.889, 9.907], [8.299, 8.895, 11.847], [2.049, 9.638, 22.728], [9.055, 7.966, 23.859], [0.316, 5.53, 22.25], [8.856, 1.861, 19.703], [9.133, 2.58, 21.682], [1.591, 8.141, 16.822], [9.064, 4.54, 22.756], [2.115, 2.427, 17.685], [5.542, 7.759, 20.074], [7.306, 6.721, 23.986], [3.461, 8.521, 16.26], [7.315, 1.02, 21.446], [5.553, 1.574, 23.433], [5.58, 9.632, 18.413], [7.181, 8.931, 20.434], [6.376, 0.685, 16.012], [3.542, 0.998, 17.48], [8.987, 9.754, 18.892], [3.796, 0.239, 23.266], [7.297, 0.238, 23.277], [5.552, 7.975, 23.852], [3.791, 8.891, 20.236], [3.779, 3.652, 21.085], [2.142, 1.481, 19.627], [9.313, 4.51, 18.77], [3.808, 9.161, 24.569], [7.316, 6.333, 20.367], [9.056, 1.57, 23.449], [0.232, 0.269, 19.334], [0.576, 5.244, 18.487], [3.898, 0.292, 19.345], [3.816, 5.533, 22.249], [3.848, 6.299, 20.352], [2.054, 1.574, 23.431], [10.157, 7.134, 17.657], [2.044, 7.067, 22.052], [4.006, 4.722, 19.044], [3.77, 1.111, 21.456], [1.695, 9.376, 18.564], [3.763, 4.118, 17.202], [2.052, 2.576, 21.583], [5.566, 4.547, 22.746], [1.267, 1.65, 14.281], [0.295, 0.236, 23.276], [5.546, 7.066, 22.046], [3.805, 6.719, 23.989], [0.472, 1.353, 17.661], [0.301, 9.156, 24.577], [5.721, 4.962, 14.523], [7.303, 0.331, 19.458], [7.295, 9.159, 24.577], [2.146, 6.713, 18.396], [2.065, 4.544, 22.747], [0.306, 6.715, 23.995], [5.519, 1.372, 19.792], [7.32, 5.531, 22.248], [0.318, 3.583, 21.262], [8.59, 7.128, 15.827], [2.286, 4.084, 14.361], [5.554, 9.639, 22.717], [5.233, 9.586, 16.271], [7.089, 5.033, 17.365], [7.622, 3.551, 18.914], [8.912, 7.854, 20.079], [5.543, 2.582, 21.534], [2.052, 7.97, 23.857], [5.512, 6.546, 18.331], [0.324, 6.259, 20.286], [0.277, 1.031, 21.377], [9.058, 7.063, 22.051], [9.049, 9.634, 22.731], [1.953, 7.842, 20.096], [0.518, 5.591, 11.214], [7.614, 8.015, 15.013], [4.559, 10.036, 14.269], [9.267, 0.63, 14.532], [8.89, 7.182, 17.12], [7.132, 1.714, 16.44], [7.423, 3.568, 21.112], [5.702, 3.909, 19.471], [6.809, 6.225, 17.934], [2.026, 3.97, 19.166], [2.124, 10.017, 13.926], [0.207, 8.826, 20.489], [8.115, 9.29, 14.814], [4.353, 5.909, 15.707], [7.902, 4.775, 14.811], [6.267, 8.005, 15.719], [7.853, 7.215, 18.09], [7.907, 2.474, 15.626], [10.198, 4.819, 14.569], [7.242, 1.86, 17.831]]}, "structure_after_r2SCAN": {"cell_angstrom": [10.5, 10.5, 30.0], "elements": "Si O Si O O O O Si Si Si O Si Si O O O O O Si O O O Si Si O O Si O O Si Si O Si O O O O O Si O O Si O O O O O Si Si O O O O Si Si O O O O O O Si Si O O O O Si O Si O O O Hf Hf O Hf Hf O Hf Hf O O O O O O O O O Hf Hf Hf O O O O O O O Hf Hf Hf Hf O O O O Hf O O O Hf O O Hf O O O O O Hf O O O O O Hf O O O O Hf O Hf Hf Hf Hf O O O O O Hf O B O La B B O O B O La O O La La O O O O O", "tags": "11111001000011011001110101010110000100111000010100101100000111001011101122211121121121111122211112121112121211111212221211212212111211111211122111111111111111111111", "positions_angstrom": [[6.188, 6.06, 9.908], [0.108, 10.044, 12.748], [1.481, 4.31, 10.918], [3.919, 10.311, 11.615], [7.3, 0.391, 10.243], [4.228, 0.771, 6.37], [3.615, 0.023, 8.724], [0.683, 6.886, 10.293], [8.544, 1.323, 6.485], [1.654, 8.799, 6.99], [7.317, 7.693, 6.467], [6.32, 3.353, 6.522], [0.988, 4.898, 15.003], [6.971, 2.765, 10.745], [10.498, 6.438, 8.911], [7.051, 6.508, 11.193], [8.573, 1.517, 12.528], [3.289, 8.769, 6.821], [4.272, 9.977, 7.339], [7.467, 7.079, 13.604], [0.652, 9.376, 15.419], [1.584, 6.378, 15.365], [1.027, 1.058, 6.201], [5.816, 2.973, 9.615], [3.034, 5.487, 8.387], [4.503, 2.161, 10.176], [7.544, 6.204, 7.109], [0.081, 8.116, 11.042], [8.376, 9.32, 8.35], [5.199, 10.024, 12.603], [7.33, 1.394, 11.566], [3.107, 3.1, 7.496], [0.102, 6.146, 7.331], [7.594, 2.522, 5.937], [7.888, 10.376, 6.07], [3.234, 2.037, 12.578], [9.104, 5.886, 6.802], [1.35, 9.315, 8.531], [3.489, 1.314, 11.113], [9.818, 10.47, 10.225], [2.257, 7.244, 10.135], [2.081, 4.222, 8.031], [1.308, 1.248, 7.806], [0.946, 4.78, 7.024], [2.177, 1.953, 5.423], [1.103, 3.21, 12.018], [8.712, 1.345, 8.13], [7.21, 7.787, 12.188], [7.343, 9.203, 7.07], [6.665, 4.953, 6.529], [6.097, 0.842, 12.482], [1.139, 9.95, 5.943], [5.822, 8.617, 12.157], [3.36, 6.102, 9.857], [8.544, 0.18, 9.254], [5.803, 9.532, 7.462], [6.145, 2.661, 8.0], [0.892, 7.412, 6.681], [7.179, 6.339, 8.688], [0.837, 4.096, 16.452], [1.343, 3.733, 9.404], [1.965, 2.792, 13.322], [2.012, 0.276, 8.918], [4.918, 3.121, 5.685], [3.026, 4.919, 10.967], [10.025, 1.533, 5.841], [2.054, 0.995, 10.374], [9.827, 9.44, 11.497], [5.607, 4.564, 9.745], [3.613, 2.255, 6.196], [4.779, 6.867, 9.915], [8.334, 8.889, 11.824], [1.866, 9.548, 22.431], [8.872, 7.876, 23.561], [0.133, 5.44, 21.953], [8.683, 1.785, 19.408], [8.948, 2.491, 21.392], [1.5, 8.088, 16.597], [8.882, 4.45, 22.458], [1.9, 2.342, 17.343], [5.364, 7.678, 19.78], [7.123, 6.631, 23.689], [3.341, 8.523, 16.006], [7.15, 0.931, 21.155], [5.37, 1.484, 23.135], [5.414, 9.516, 18.146], [7.014, 8.831, 20.147], [6.242, 0.575, 15.774], [3.344, 0.956, 17.192], [8.798, 9.69, 18.587], [3.613, 0.149, 22.968], [7.114, 0.148, 22.98], [5.37, 7.885, 23.555], [3.62, 8.808, 19.968], [3.588, 3.556, 20.792], [1.928, 1.428, 19.313], [9.13, 4.454, 18.445], [3.625, 9.071, 24.271], [7.139, 6.222, 20.071], [8.873, 1.48, 23.151], [0.034, 0.202, 19.04], [0.41, 5.176, 18.225], [3.665, 0.202, 19.043], [3.633, 5.443, 21.951], [3.677, 6.212, 20.066], [1.872, 1.484, 23.133], [9.989, 7.121, 17.514], [1.861, 6.978, 21.754], [3.818, 4.648, 18.738], [3.542, 1.004, 21.156], [1.585, 9.339, 18.335], [3.592, 4.049, 16.894], [1.861, 2.489, 21.283], [5.383, 4.457, 22.448], [1.342, 1.722, 14.358], [0.112, 0.146, 22.978], [5.363, 6.977, 21.749], [3.622, 6.629, 23.692], [0.254, 1.254, 17.331], [0.118, 9.066, 24.28], [5.672, 4.776, 14.165], [7.112, 0.244, 19.184], [7.112, 9.069, 24.28], [1.99, 6.64, 18.141], [1.882, 4.454, 22.45], [0.123, 6.626, 23.698], [5.309, 1.25, 19.529], [7.138, 5.441, 21.951], [0.132, 3.496, 20.958], [8.522, 6.91, 15.621], [2.28, 4.166, 14.18], [5.372, 9.549, 22.419], [5.224, 9.383, 16.03], [6.874, 4.949, 17.058], [7.438, 3.498, 18.627], [8.739, 7.764, 19.77], [5.349, 2.498, 21.222], [1.869, 7.88, 23.56], [5.317, 6.466, 18.037], [0.165, 6.168, 20.017], [0.093, 0.941, 21.083], [8.876, 6.973, 21.753], [8.866, 9.544, 22.434], [1.783, 7.771, 19.832], [0.51, 5.564, 11.214], [7.536, 7.815, 14.874], [4.555, 9.849, 14.074], [9.21, 0.457, 14.572], [8.752, 7.06, 16.92], [6.958, 1.623, 16.215], [7.236, 3.482, 20.818], [5.502, 3.811, 19.182], [6.602, 6.15, 17.609], [1.849, 3.887, 18.851], [2.151, 10.064, 13.886], [0.016, 8.75, 20.185], [7.967, 9.136, 14.806], [4.258, 5.697, 15.319], [7.85, 4.596, 14.494], [6.161, 7.718, 15.55], [7.665, 7.111, 17.819], [7.793, 2.375, 15.449], [10.146, 4.766, 14.194], [6.996, 1.795, 17.6]]}, "run_times": ["melt and quench of 2 cells with the learned potential PET-MAD, 64 runs (164 atoms): 2,577 to 6,967 s each on 4 vCPUs (AMD EPYC, Intel Xeon).", "r²SCAN relaxation, 128 runs (164 atoms): 108 to 1,309 s each on 16 vCPUs (AMD EPYC, Intel Xeon).", "HSE06 single point, 4 runs (164 atoms): 462 to 639 s each on 16 vCPUs (AMD EPYC)."]}